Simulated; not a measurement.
{"formula": "Nb6SnTe", "space_group": "Pm-3", "property": "relaxed structure and formation energy", "method": {"name": "r²SCAN", "program": "dft", "known_error": "On alloys and other crystals with few anions or none in our tests, it missed measured formation enthalpies by 0.05 eV per atom and volumes by 1.5% on average. Its competing phases and elements may have used one too. Put on one zero, their energies agreed within 0.13 meV per atom in nine of ten, but about one magnetic run in fifty ended in another state."}, "notes": ["A learned potential took the relaxation's first steps, and DFT finished it. No distortion of lower symmetry was looked for, except any that an order of spins or orbitals brings, so the crystal may be unstable against one.", "The values with spin–orbit coupling rest on a further run, with no atom moved. All the others leave it out.", "The hull is built from a list of measured and predicted phases of these elements, in the same method. Most of those were relaxed by a learned potential and then loosely by DFT, which in a few left the potential's cell as it was.", "In our tests the cohesive energies of 22 transition metals missed by 0.4 eV per atom on average, and a compound carries its elements' errors in proportion.", "The states at the Fermi level are averaged over about 0.1 eV.", "The formation energy is relative to bcc Nb, grey Sn and trigonal Te.", "Our list of phases has no other structure of this formula, so none was compared."], "structure": {"cell": {"a": 5.284}, "sites": [["Nb", "6f", 0.2511, 0, 0.5], ["Sn", "1a", 0, 0, 0], ["Te", "1b", 0.5, 0.5, 0.5]], "relaxed_in": "r²SCAN", "before_relaxation": {"source": "a guess, made by putting other elements into another crystal's structure, and relaxing or resizing it with learned potentials", "space_group": "Pm-3", "cell": {"a": 5.288}, "sites": [["Nb", "6f", 0.2505, 0, 0.5], ["Sn", "1a", 0, 0, 0], ["Te", "1b", 0.5, 0.5, 0.5]]}}, "values": {"formation_energy_eV_per_atom": -0.275, "energy_above_hull_meV_per_atom": 0, "cohesive_energy_eV_per_atom": 5.79, "band_gap_eV": 0.0, "states_at_fermi_level_per_eV_per_atom": 0.32, "unenhanced_sommerfeld_coefficient_mJ_per_K2_per_mol_of_atoms": 0.76, "density_g_per_cm3": 9.05, "volume_Å3_per_atom": 18.44, "magnetic_order": "none", "formation_energy_with_spin_orbit_eV_per_atom": -0.273, "band_gap_with_spin_orbit_eV": 0.0, "states_at_fermi_level_with_spin_orbit_per_eV_per_atom": 0.32, "dimensions_of_bonding": 3, "is_polar": false, "nearest_neighbours_Å": {"Nb–Nb": 2.63, "Nb–Te": 2.95, "Nb–Sn": 2.96}, "neighbours": {"Nb": "10 Nb (1 at 2.63, 1 at 2.65 and 8 at 3.24 Å), 2 Te at 2.95 Å and 2 Sn at 2.96 Å", "Sn": "12 Nb at 2.96 Å [icosahedron]", "Te": "12 Nb at 2.95 Å [TeNb₁₂ icosahedron]"}, "lowest_mixture_of_other_formulas": [{"formula": "Nb12Sn3Te", "space_group": "Pmmm", "share_of_atoms": 0.667, "formation_energy_eV_per_atom": -0.249, "structure_is_by_analogy": true}, {"formula": "Nb5Te4", "space_group": "I4/m", "share_of_atoms": 0.188, "formation_energy_eV_per_atom": -0.461, "structure_is_from": "the Materials Project"}, {"formula": "Nb", "share_of_atoms": 0.146}], "energy_above_that_mixture_meV_per_atom": -23}, "notes_on_the_results": {"notes": ["The relaxed crystal is itself among the listed phases, one built by analogy with a form of Nb₆SnSb.", "No lower state came from starting with parallel spins."]}, "run_times": {"relaxation_and_ground_state": ["The learned potential PET-MAD, first guess at the structure, which DFT may not use (8 atoms): 13 s on 4 vCPUs (AMD EPYC).", "r²SCAN single point, 5 runs (8 atoms): from 7 s (250 k-points, light settings) to 12 s (250 k-points, spin-polarised, light settings) on 4 vCPUs (AMD EPYC), summing to 51 s.", "r²SCAN relaxation (8 atoms, 250 k-points, 4 steps): 11 s on 4 vCPUs (AMD EPYC).", "r²SCAN single point with band energies (8 atoms, 432 k-points, bands at 98 k-points): 21 s on 4 vCPUs (AMD EPYC).", "r²SCAN single point with density of states (8 atoms, 128 k-points, 1,024-point k-mesh for the density of states): 10 s on 4 vCPUs (AMD EPYC).", "r²SCAN+SOC single point with density of states (8 atoms, 128 k-points, 1,024-point k-mesh for the density of states): 13 s on 16 vCPUs (AMD EPYC).", "Together these used 11 vCPU-minutes."]}}